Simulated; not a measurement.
{"formula": "Ba3SrTa2O9", "space_group": "P-3m1", "property": "spin–orbit splittings at the band edges", "method": {"name": "r²SCAN with spin–orbit coupling", "program": "dft", "known_error": "In our tests on 11 semiconductors with no atom heavier than tellurium, r²SCAN's split-off energies were typically 5% under the measured ones (in Carrier and Wei, arXiv:cond-mat/0403409), while its gaps are usually too narrow, and its spin splittings have had only one test against measurement (Sakano et al., arXiv:1205.3005)."}, "notes": ["The bands, and so the gap, were made self-consistent with spin–orbit coupling, with no atom moved.", "The crystal has an inversion, which with time reversal keeps every level twofold, so no band's spins are split.", "The remaining notes are on the crystal's structure and ground state.", "In a wide-gap oxide of Ti, V, Nb, Ta, Mo or W, the gap in r²SCAN is typically 0 to 15% below the measured edge of absorption, by our tests.", "With spin–orbit coupling a gap in r²SCAN is usually too narrow, so it needn't be nearer the real one than the gap without."], "structure": {"cell": {"a": 5.962, "c": 7.572}, "sites": [["Ba", "1a", 0, 0, 0], ["Ba", "2d", "1/3", "2/3", 0.3107], ["Sr", "1b", 0, 0, 0.5], ["Ta", "2d", "1/3", "2/3", 0.8354], ["O", "3e", 0.5, 0, 0], ["O", "6i", 0.1781, 0.8219, 0.7001]], "relaxed_in": "r²SCAN", "starting_structure": "a calculated one from the Materials Project"}, "values": {"r²SCAN_gap_without_the_coupling_eV": 3.99, "r²SCAN_gap_with_the_coupling_eV": 3.88, "valence_top_at": "A", "conduction_bottom_at": "Γ", "valence_spin_splitting_meV": 0, "valence_spin_splitting_coefficient_α_eV_Å": 0, "conduction_split_off_energy_eV": 0.28, "conduction_spin_splitting_meV": 0, "conduction_spin_splitting_coefficient_α_eV_Å": 0}, "ground_state": {"method": "r²SCAN", "program": "dft", "energy_above_hull_meV_per_atom": 0, "magnetic_order": "none"}, "notes_on_the_results": {"notes": ["Without the coupling, the valence edge at A has three levels within 1.0 meV. With it, the second pair of levels there lies 2.4 meV lower than the first, and the third 20 meV lower. The closest fit to one threefold level has a split-off energy of 19 meV. That doesn't count as a value, since unrelated levels can fit so small an energy by chance.", "Without the coupling, the conduction edge at Γ has three levels within 44 meV. With it, the second pair of levels there lies 75 meV higher than the first, and the third 317 meV higher. That fits one threefold level which the crystal field has split, with a split-off energy of 277 meV, though the levels' orbitals weren't examined."]}, "run_times": {"this_property": ["r²SCAN+SOC single point with band energies (15 atoms, 48 k-points, with a search for the band edges): 90 s on 16 vCPUs (AMD EPYC)."]}}